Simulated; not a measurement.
{"series": "desorption of a radical, as the crystal changes (reaction: Cl* → Cl(g); face: (001)-c(4×4)β; cover of the other sites: none; other atom's group: nothing; at a surface As atom)", "what_changes": "the crystal", "about": "These values are gathered from the members' own records, and the series may have further members that aren't given here. A pair of members is compared in the methods that have both. The methods disagree on it if two put it in opposite orders, each by more than any stated margin, and it's otherwise too close to tell if one is within that margin. Signs are counted likewise. A percentage is null where the mean size is within the margin. Agreement between methods doesn't show that they're right.", "quantities": [{"quantity": "the desorption energy, in eV", "methods_and_checks": ["Plane-wave PAW DFT on slabs in the DFT code, with no zero-point terms. A learned potential proposed the structures, r²SCAN+rVV10 converged them, and any other method is a single point on those. Too few measurements were found to check this sort of step. Against the measured barrier to methyl's desorption from GaAs(001), whose face and coverage needn't be ours, r²SCAN+rVV10 was 0.37 eV too low (19% of its size). On the same structures the error was 0.26 eV (13%) in HSE06-D3(BJ), 0.36 eV (18%) in rev-vdW-DF2, 0.74 eV (38%) in RPBE. RPBE has no dispersion term, so can put a state that dispersion binds, as it does a large adsorbed molecule, far too high. The methods' agreement is therefore also counted without it."], "members": [{"member": "AlAs", "note": "Its own record lists a doubt.", "r²SCAN+rVV10": 1.93, "HSE06-D3(BJ)": 1.92, "rev-vdW-DF2": 1.96, "RPBE": 1.57}, {"member": "GaAs", "note": "Its own record lists a doubt.", "r²SCAN+rVV10": 1.94, "HSE06-D3(BJ)": 1.92, "rev-vdW-DF2": 1.98, "RPBE": 1.56}], "agreement": {"margin": 0.03, "all methods but RPBE": {"on_each_member's_sign": {"agree": 2, "disagree": 0}, "on_each_pair's_order": {"agree": 0, "disagree": 0, "too_close_to_tell": 1}}, "all methods": {"on_each_member's_sign": {"agree": 2, "disagree": 0}, "on_each_pair's_order": {"agree": 0, "disagree": 0, "too_close_to_tell": 1}}, "HSE06-D3(BJ) against r²SCAN+rVV10": {"on_each_member's_sign": {"agree": 2, "disagree": 0}, "on_each_pair's_order": {"agree": 0, "disagree": 0, "too_close_to_tell": 1}, "mean_difference": -0.015, "mean_absolute_difference_as_percent_of_the_mean_size": 0.8, "mean_absolute_difference_in_changes_between_members_as_percent_of_their_mean_size": null}, "rev-vdW-DF2 against r²SCAN+rVV10": {"on_each_member's_sign": {"agree": 2, "disagree": 0}, "on_each_pair's_order": {"agree": 0, "disagree": 0, "too_close_to_tell": 1}, "mean_difference": 0.035, "mean_absolute_difference_as_percent_of_the_mean_size": 1.8, "mean_absolute_difference_in_changes_between_members_as_percent_of_their_mean_size": null}, "RPBE against r²SCAN+rVV10": {"on_each_member's_sign": {"agree": 2, "disagree": 0}, "on_each_pair's_order": {"agree": 0, "disagree": 0, "too_close_to_tell": 1}, "mean_difference": -0.37, "mean_absolute_difference_as_percent_of_the_mean_size": 19.1, "mean_absolute_difference_in_changes_between_members_as_percent_of_their_mean_size": null}}}]}